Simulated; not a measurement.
{"material": "amorphous SiO₂/largely crystalline HfO₂ with an oxide layer of 50% Li and 50% Ta", "family": "dipole layers between amorphous silica and largely crystalline hafnia", "design": {"dopant": "Li", "codopant": "Ta", "share": 50}, "added_cations_1e14_per_cm2": {"Li": 3.63, "Ta": 3.63}, "method": "Learned potentials made this structure. NEP89 quenched the two films, and PET-MAD relaxed them, and then, with every mass set to 25 u, melted the middle of the stack at 5000 K, held it at 3200 K for 4.5 ps, cooled it to 1400 K in 9 ps and then to 100 K, and relaxed it. r²SCAN at 500 eV (PAW, Γ point, dipole correction) then relaxed it for up to 12 steps, towards 0.12 eV/Å. Atoms tagged 0 stayed where the potentials put them, and those tagged 2 moved as one body. The undoped stacks' and crystalline oxides' values were calculated beforehand in the DFT code, with the same PAW files. A threshold shift is the vacuum step of a blank, which is the same stack with a layer of HfO₂, less this stack's.", "check_against_measurements": "This method missed its check: for six elements, differences between mean shifts were 0.32 V off, where 0.25 was allowed and predicting no change gives 0.44. That supports a large change's direction, and not its size. The other quantities are unchecked. No measured shift was compared for Li.", "limits": "There is no silicon channel, gate metal or fixed charge, and the layer was put at the interface by hand. The potentials have no explicit long-range electrostatics. PET-MAD's energies favour large dipoles more than r²SCAN's do, so it probably exaggerates differences between layers. The slab's free faces can set its gap. The melt's height is fixed by an assumed volume for each oxide, which the added thickness mostly repeats.", "note": "This is one small glass. Its step scatters from glass to glass by 0.6 to 1.2 V, depending on the layer, so only the mean of many is a prediction. A state's shares are as the DFT code divides it among the atoms, and another division would give other shares.", "zero_of_the_shifts": "The blank only adds HfO₂ to HfO₂, which should shift nothing, yet its vacuum step lies 0.26 ± 0.05 V from that of the stack with no layer, for an unknown cause. So the zero of these shifts is unsure by about that much, and those from the blank were mostly more negative than the measured ones.", "threshold_shift_of_all_cells_V": {"mean": -0.584, "standard_error": 0.069, "cells": 128, "mean_from_the_stack_with_no_layer": -0.319}, "r2SCAN": {"vacuum_step_hafnia_less_silica_eV": -1.819, "slab_gap_eV": 2.829, "highest_filled_state_shares": {"Si": 0.05, "O": 0.93, "Hf": 0.0, "Li": 0.01, "Ta": 0.0}, "lowest_empty_state_shares": {"Si": 0.0, "O": 0.4, "Hf": 0.15, "Li": 0.01, "Ta": 0.45}, "threshold_shift_V": -0.047, "largest_force_left_eV_per_angstrom": 0.097, "dopants": {"Li": {"effective_coordination_number": 2.92, "oxygen_bond_angstrom": 2.038, "share_of_its_oxygens_on_Si": 0.58, "share_of_its_oxygens_on_Hf": 0.42}, "Ta": {"effective_coordination_number": 4.42, "oxygen_bond_angstrom": 1.899, "share_of_its_oxygens_on_Si": 0.39, "share_of_its_oxygens_on_Hf": 0.5}}, "Si_O_Si_bridges": 43, "oxygens_on_one_Si": 10, "O_O_bonds": 0}, "structure_from_the_learned_potentials": {"cell_angstrom": [10.5, 10.5, 29.0], "elements": "Si O O O O Si O Si O O O O O O O O Si O O O O Si Si O Si Si Si Si O O O O O O O O O Si O O O Si Si O O O Si O Si Si Si Si O O Si O O O O O O O Si Si O O Si Si O Si O O O O O O O Hf O O O O O O Hf Hf Hf Hf Hf Hf Hf O O Hf Hf Hf Hf Hf Hf Hf Hf Hf Hf O O O O O Hf O O O Hf O O Hf O O O O O O O O O O O O O Hf O O Hf O O O O O Hf O O O O O O O Li Li O Ta Li O O O O O O Li O Ta O Ta Ta O", "tags": "00000110011001011111111110001000100000011011111001110100100101001111111022111212111212111222212111111221221221112122111222122212221122221112211211111111111111111111", "positions_angstrom": [[9.438, 1.567, 7.502], [3.667, 6.087, 7.661], [10.252, 8.343, 5.882], [7.912, 2.169, 7.655], [0.241, 3.894, 8.783], [1.385, 8.218, 13.558], [6.268, 3.174, 11.697], [0.986, 3.529, 7.41], [6.335, 0.138, 7.416], [6.991, 9.073, 15.103], [5.415, 0.754, 11.59], [3.45, 8.221, 9.185], [4.907, 9.695, 5.525], [1.548, 2.088, 10.938], [9.073, 8.654, 8.381], [5.634, 4.693, 13.871], [1.477, 5.339, 12.257], [7.88, 1.259, 10.819], [0.997, 5.558, 10.722], [4.854, 9.943, 13.728], [1.712, 8.074, 15.212], [6.109, 6.943, 10.829], [9.008, 0.863, 11.9], [1.83, 6.774, 12.903], [10.242, 4.986, 9.851], [6.342, 1.71, 7.772], [2.511, 9.424, 8.595], [1.383, 8.343, 6.085], [7.629, 7.708, 13.038], [2.467, 2.821, 7.532], [5.47, 8.047, 7.465], [5.261, 2.635, 6.956], [9.416, 2.202, 12.728], [9.355, 0.16, 6.721], [1.267, 4.969, 6.736], [10.402, 2.577, 6.646], [9.43, 6.233, 9.122], [3.481, 10.419, 5.936], [10.253, 1.352, 8.896], [1.817, 10.249, 9.744], [5.15, 6.379, 9.668], [2.72, 5.62, 6.415], [6.611, 4.448, 12.635], [10.247, 8.272, 13.534], [5.882, 1.958, 9.307], [5.268, 7.938, 11.829], [2.934, 3.255, 13.594], [7.583, 8.795, 6.136], [6.082, 9.27, 6.601], [6.37, 1.826, 10.816], [5.151, 0.96, 13.175], [8.834, 7.668, 9.638], [2.229, 6.995, 5.651], [10.298, 0.228, 11.208], [9.071, 9.065, 6.792], [2.196, 9.582, 5.366], [2.77, 4.365, 12.404], [1.453, 8.596, 7.691], [3.56, 4.339, 5.748], [7.25, 7.692, 9.968], [3.37, 10.364, 7.577], [9.452, 8.112, 11.079], [4.518, 7.212, 8.474], [3.714, 2.834, 6.435], [8.487, 10.105, 12.807], [9.271, 4.206, 10.913], [8.969, 8.524, 12.596], [9.417, 3.813, 12.485], [6.528, 1.396, 13.964], [0.786, 0.999, 10.129], [6.645, 5.676, 11.612], [3.457, 1.497, 5.505], [0.318, 9.77, 21.607], [3.822, 1.996, 21.816], [2.251, 5.78, 19.47], [1.147, 5.408, 16.022], [5.672, 3.267, 19.94], [7.321, 0.524, 23.196], [0.278, 8.748, 17.738], [7.316, 9.77, 21.609], [5.531, 3.305, 16.292], [2.008, 3.297, 20.026], [9.413, 3.317, 15.941], [5.568, 6.931, 23.627], [7.256, 4.6, 19.569], [3.82, 0.522, 23.195], [9.125, 2.363, 17.797], [7.015, 9.982, 19.504], [0.838, 3.443, 15.589], [2.069, 8.361, 22.092], [9.069, 3.114, 22.112], [9.067, 4.488, 23.581], [2.07, 1.674, 23.631], [8.851, 7.781, 18.046], [5.569, 8.361, 22.092], [0.531, 9.773, 19.429], [1.9, 2.039, 18.332], [5.728, 2.158, 18.096], [5.665, 7.01, 17.985], [3.786, 4.599, 19.389], [3.817, 9.382, 19.383], [7.318, 5.78, 23.206], [3.818, 5.781, 23.206], [5.595, 8.453, 19.979], [9.068, 6.93, 23.627], [5.567, 9.735, 23.559], [0.455, 3.562, 17.954], [2.067, 4.488, 23.58], [5.57, 3.112, 22.112], [1.518, 2.54, 13.885], [6.424, 5.991, 16.385], [2.05, 8.528, 20.031], [0.318, 5.78, 23.205], [3.202, 4.124, 14.963], [3.817, 4.52, 21.626], [0.32, 0.524, 23.195], [7.615, 1.22, 18.805], [3.778, 2.863, 18.221], [9.412, 7.221, 16.093], [0.318, 4.522, 21.625], [5.568, 4.489, 23.58], [7.319, 4.522, 21.626], [10.39, 6.341, 18.349], [0.319, 1.999, 21.816], [9.072, 9.733, 23.56], [2.068, 6.93, 23.625], [7.4, 3.526, 17.877], [3.819, 7.244, 21.81], [0.318, 7.244, 21.808], [9.069, 8.359, 22.092], [9.107, 3.688, 19.888], [10.464, 1.116, 18.827], [2.071, 3.113, 22.112], [9.07, 1.673, 23.634], [7.318, 7.243, 21.809], [7.321, 1.998, 21.817], [4.78, 7.237, 14.701], [5.441, 5.769, 19.561], [0.53, 4.828, 19.525], [5.572, 1.673, 23.634], [2.07, 9.735, 23.56], [4.12, 5.545, 17.385], [9.047, 8.914, 19.8], [3.814, 9.769, 21.607], [7.109, 8.775, 17.858], [2.12, 9.419, 12.855], [7.956, 4.612, 15.825], [3.392, 8.901, 11.561], [0.19, 4.655, 13.081], [7.108, 0.381, 15.486], [1.592, 0.952, 12.63], [7.714, 6.369, 18.775], [1.633, 1.876, 16.435], [8.104, 4.332, 13.292], [4.0, 2.055, 13.359], [5.2, 0.431, 19.247], [8.629, 0.873, 16.377], [3.565, 8.368, 15.84], [4.145, 8.345, 17.706], [0.662, 7.083, 16.532], [2.364, 0.197, 18.874], [5.859, 8.284, 13.707], [4.92, 4.89, 15.709], [5.756, 0.688, 16.646]]}, "structure_after_r2SCAN": {"cell_angstrom": [10.5, 10.5, 29.0], "elements": "Si O O O O Si O Si O O O O O O O O Si O O O O Si Si O Si Si Si Si O O O O O O O O O Si O O O Si Si O O O Si O Si Si Si Si O O Si O O O O O O O Si Si O O Si Si O Si O O O O O O O Hf O O O O O O Hf Hf Hf Hf Hf Hf Hf O O Hf Hf Hf Hf Hf Hf Hf Hf Hf Hf O O O O O Hf O O O Hf O O Hf O O O O O O O O O O O O O Hf O O Hf O O O O O Hf O O O O O O O Li Li O Ta Li O O O O O O Li O Ta O Ta Ta O", "tags": "00000110011001011111111110001000100000011011111001110100100101001111111022111212111212111222212111111221221221112122111222122212221122221112211211111111111111111111", "positions_angstrom": [[9.438, 1.567, 7.502], [3.667, 6.087, 7.661], [10.252, 8.343, 5.882], [7.912, 2.169, 7.655], [0.241, 3.894, 8.783], [1.453, 8.125, 13.54], [6.338, 3.099, 11.688], [0.986, 3.529, 7.41], [6.335, 0.138, 7.416], [7.104, 8.928, 15.092], [5.481, 0.666, 11.583], [3.45, 8.221, 9.185], [4.907, 9.695, 5.525], [1.566, 2.103, 10.912], [9.073, 8.654, 8.381], [5.656, 4.61, 13.828], [1.525, 5.261, 12.232], [7.92, 1.164, 10.811], [1.019, 5.527, 10.712], [4.965, 9.876, 13.764], [1.789, 7.959, 15.184], [6.135, 6.901, 10.821], [9.054, 0.822, 11.906], [1.9, 6.687, 12.882], [10.247, 4.985, 9.845], [6.342, 1.71, 7.772], [2.511, 9.424, 8.595], [1.383, 8.343, 6.085], [7.69, 7.654, 12.979], [2.467, 2.821, 7.532], [5.47, 8.047, 7.465], [5.261, 2.635, 6.956], [9.428, 2.176, 12.717], [9.355, 0.16, 6.721], [1.267, 4.969, 6.736], [10.402, 2.577, 6.646], [9.43, 6.233, 9.122], [3.481, 10.419, 5.936], [10.253, 1.352, 8.896], [1.824, 10.258, 9.733], [5.164, 6.37, 9.654], [2.72, 5.62, 6.415], [6.657, 4.391, 12.607], [10.314, 8.18, 13.513], [5.9, 1.924, 9.314], [5.286, 7.87, 11.835], [2.98, 3.147, 13.536], [7.583, 8.795, 6.136], [6.082, 9.27, 6.601], [6.417, 1.752, 10.809], [5.233, 0.885, 13.168], [8.849, 7.669, 9.634], [2.229, 6.995, 5.651], [10.356, 0.222, 11.216], [9.071, 9.065, 6.792], [2.196, 9.582, 5.366], [2.815, 4.284, 12.375], [1.453, 8.596, 7.691], [3.56, 4.339, 5.748], [7.271, 7.678, 9.985], [3.37, 10.364, 7.577], [9.499, 8.127, 11.054], [4.518, 7.212, 8.474], [3.714, 2.834, 6.435], [8.583, 10.068, 12.857], [9.286, 4.194, 10.906], [9.035, 8.477, 12.587], [9.448, 3.782, 12.468], [6.608, 1.347, 13.935], [0.803, 1.011, 10.114], [6.667, 5.613, 11.576], [3.457, 1.497, 5.505], [0.446, 9.596, 21.572], [3.95, 1.822, 21.781], [2.362, 5.583, 19.456], [1.23, 5.258, 15.981], [5.8, 3.075, 19.91], [7.449, 0.35, 23.161], [0.396, 8.564, 17.712], [7.445, 9.596, 21.574], [5.615, 3.148, 16.251], [2.124, 3.102, 19.988], [9.508, 3.155, 15.922], [5.697, 6.757, 23.592], [7.373, 4.405, 19.53], [3.948, 0.348, 23.16], [9.243, 2.164, 17.754], [7.141, 9.792, 19.463], [0.929, 3.291, 15.551], [2.197, 8.187, 22.057], [9.198, 2.94, 22.077], [9.196, 4.314, 23.546], [2.198, 1.5, 23.596], [8.965, 7.585, 18.024], [5.698, 8.187, 22.057], [0.656, 9.597, 19.39], [2.018, 1.852, 18.275], [5.848, 1.969, 18.049], [5.777, 6.834, 17.954], [3.896, 4.414, 19.348], [3.938, 9.215, 19.344], [7.446, 5.606, 23.171], [3.947, 5.607, 23.171], [5.714, 8.27, 19.946], [9.196, 6.756, 23.592], [5.696, 9.561, 23.524], [0.577, 3.383, 17.911], [2.195, 4.314, 23.546], [5.698, 2.939, 22.078], [1.568, 2.42, 13.819], [6.506, 5.81, 16.355], [2.179, 8.364, 20.003], [0.447, 5.606, 23.17], [3.26, 3.969, 14.933], [3.945, 4.347, 21.592], [0.448, 0.35, 23.16], [7.749, 1.026, 18.77], [3.903, 2.666, 18.197], [9.502, 7.057, 16.063], [0.446, 4.348, 21.59], [5.697, 4.315, 23.545], [7.448, 4.348, 21.591], [10.506, 6.157, 18.318], [0.448, 1.825, 21.781], [9.2, 9.559, 23.525], [2.196, 6.756, 23.59], [7.516, 3.338, 17.832], [3.947, 7.07, 21.775], [0.446, 7.07, 21.773], [9.198, 8.185, 22.057], [9.228, 3.505, 19.865], [10.595, 0.938, 18.796], [2.199, 2.939, 22.077], [9.198, 1.499, 23.599], [7.447, 7.07, 21.774], [7.449, 1.824, 21.782], [4.852, 7.154, 14.711], [5.559, 5.568, 19.515], [0.64, 4.631, 19.483], [5.7, 1.499, 23.599], [2.198, 9.561, 23.525], [4.197, 5.378, 17.357], [9.169, 8.725, 19.771], [3.942, 9.595, 21.572], [7.225, 8.578, 17.834], [2.199, 9.32, 12.832], [8.01, 4.41, 15.875], [3.411, 8.711, 11.504], [0.244, 4.584, 13.064], [7.246, 0.247, 15.389], [1.648, 0.846, 12.567], [7.825, 6.17, 18.735], [1.742, 1.719, 16.379], [8.143, 4.309, 13.28], [4.054, 1.954, 13.318], [5.332, 0.246, 19.196], [8.756, 0.699, 16.32], [3.66, 8.285, 15.811], [4.263, 8.176, 17.676], [0.756, 6.935, 16.493], [2.482, 0.004, 18.794], [5.924, 8.193, 13.704], [4.986, 4.729, 15.681], [5.928, 0.531, 16.596]]}, "run_times": ["melt and quench of 2 cells with the learned potential PET-MAD, 64 runs (164 atoms): 1,994 to 6,087 s each on 4 vCPUs (AMD EPYC, Intel Xeon).", "r²SCAN relaxation, 128 runs (164 atoms): 133 to 857 s each on 16 vCPUs (AMD EPYC, Intel Xeon).", "HSE06 single point, 4 runs (164 atoms): 592 to 781 s each on 16 vCPUs (AMD EPYC, Intel Xeon)."]}